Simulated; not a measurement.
{"series": "Responses to fields and strains: GaN with n Mg on cation sites and n O on anion sites, in a cell of 48 formula units, stress-free", "what_changes": "the number n", "about": "These values are gathered from the members' own records, and the series may have further members that aren't given here. A pair of members is compared in the methods that have both. The methods disagree on it if two put it in opposite orders, each by more than any stated margin, and it's otherwise too close to tell if one is within that margin. Signs are counted likewise. A percentage is null where the mean size is within the margin. Agreement between methods doesn't show that they're right.", "quantities": [{"quantity": "the wurtzite phase's static permittivity along c", "methods_and_checks": ["DFT, for one domain at 0 K, from structures that the learned potential PET-MAD proposed. Each functional has its own relaxations. Against measurements, the static permittivity of stress-free cells in r²SCAN+rVV10 had errors of +0 to +1% (2 values) in GaN."], "members": [{"member": "n = 0 (Ga48N48)", "r²SCAN+rVV10": 10.54, "r²SCAN": 10.63, "PBEsol": 11.19, "LDA": 10.7, "HSE06": 10.28}, {"member": "n = 1 (Ga47MgN47O)", "r²SCAN+rVV10": 10.56, "r²SCAN": 10.65, "PBEsol": 11.22, "LDA": 10.73, "HSE06": 10.31}, {"member": "n = 2 (Ga46Mg2N46O2)", "r²SCAN+rVV10": 10.58, "r²SCAN": 10.67, "PBEsol": 11.26, "LDA": 10.76, "HSE06": 10.34}, {"member": "n = 4 (Ga44Mg4N44O4)", "r²SCAN+rVV10": 10.53, "r²SCAN": 10.64, "PBEsol": 11.23, "LDA": 10.73, "HSE06": 10.32}], "agreement": {"margin": 0.05, "all methods": {"on_each_member's_sign": {"agree": 4, "disagree": 0}, "on_each_pair's_order": {"agree": 0, "disagree": 0, "too_close_to_tell": 6}}, "r²SCAN against r²SCAN+rVV10": {"on_each_member's_sign": {"agree": 4, "disagree": 0}, "on_each_pair's_order": {"agree": 0, "disagree": 0, "too_close_to_tell": 6}, "mean_difference": 0.095, "mean_absolute_difference_as_percent_of_the_mean_size": 0.9, "mean_absolute_difference_in_changes_between_members_as_percent_of_their_mean_size": null}, "PBEsol against r²SCAN+rVV10": {"on_each_member's_sign": {"agree": 4, "disagree": 0}, "on_each_pair's_order": {"agree": 0, "disagree": 0, "too_close_to_tell": 6}, "mean_difference": 0.673, "mean_absolute_difference_as_percent_of_the_mean_size": 6.4, "mean_absolute_difference_in_changes_between_members_as_percent_of_their_mean_size": null}, "LDA against r²SCAN+rVV10": {"on_each_member's_sign": {"agree": 4, "disagree": 0}, "on_each_pair's_order": {"agree": 0, "disagree": 0, "too_close_to_tell": 6}, "mean_difference": 0.178, "mean_absolute_difference_as_percent_of_the_mean_size": 1.7, "mean_absolute_difference_in_changes_between_members_as_percent_of_their_mean_size": null}, "HSE06 against r²SCAN+rVV10": {"on_each_member's_sign": {"agree": 4, "disagree": 0}, "on_each_pair's_order": {"agree": 0, "disagree": 0, "too_close_to_tell": 6}, "mean_difference": -0.24, "mean_absolute_difference_as_percent_of_the_mean_size": 2.3, "mean_absolute_difference_in_changes_between_members_as_percent_of_their_mean_size": null}}}, {"quantity": "the wurtzite phase's e33, in C/m²", "methods_and_checks": ["DFT, for one domain at 0 K, from structures that the learned potential PET-MAD proposed. Each functional has its own relaxations. This quantity wasn't checked against measurements in GaN."], "members": [{"member": "n = 0 (Ga48N48)", "r²SCAN+rVV10": 0.79, "r²SCAN": 0.73, "PBEsol": 0.75, "LDA": 0.81, "HSE06": 0.77}, {"member": "n = 1 (Ga47MgN47O)", "r²SCAN+rVV10": 0.81, "r²SCAN": 0.75, "PBEsol": 0.77, "LDA": 0.84, "HSE06": 0.79}, {"member": "n = 2 (Ga46Mg2N46O2)", "r²SCAN+rVV10": 0.84, "r²SCAN": 0.77, "PBEsol": 0.79, "LDA": 0.86, "HSE06": 0.81}, {"member": "n = 4 (Ga44Mg4N44O4)", "r²SCAN+rVV10": 0.88, "r²SCAN": 0.82, "PBEsol": 0.84, "LDA": 0.91, "HSE06": 0.85}], "agreement": {"margin": 0.015, "all methods": {"on_each_member's_sign": {"agree": 4, "disagree": 0}, "on_each_pair's_order": {"agree": 6, "disagree": 0}}, "r²SCAN against r²SCAN+rVV10": {"on_each_member's_sign": {"agree": 4, "disagree": 0}, "on_each_pair's_order": {"agree": 6, "disagree": 0}, "mean_difference": -0.0625, "mean_absolute_difference_as_percent_of_the_mean_size": 7.5, "mean_absolute_difference_in_changes_between_members_as_percent_of_their_mean_size": 10.0}, "PBEsol against r²SCAN+rVV10": {"on_each_member's_sign": {"agree": 4, "disagree": 0}, "on_each_pair's_order": {"agree": 6, "disagree": 0}, "mean_difference": -0.0425, "mean_absolute_difference_as_percent_of_the_mean_size": 5.1, "mean_absolute_difference_in_changes_between_members_as_percent_of_their_mean_size": 10.0}, "LDA against r²SCAN+rVV10": {"on_each_member's_sign": {"agree": 4, "disagree": 0}, "on_each_pair's_order": {"agree": 6, "disagree": 0}, "mean_difference": 0.025, "mean_absolute_difference_as_percent_of_the_mean_size": 3.0, "mean_absolute_difference_in_changes_between_members_as_percent_of_their_mean_size": 13.3}, "HSE06 against r²SCAN+rVV10": {"on_each_member's_sign": {"agree": 4, "disagree": 0}, "on_each_pair's_order": {"agree": 6, "disagree": 0}, "mean_difference": -0.025, "mean_absolute_difference_as_percent_of_the_mean_size": 3.0, "mean_absolute_difference_in_changes_between_members_as_percent_of_their_mean_size": 13.3}}}, {"quantity": "the wurtzite phase's d33 with its plane clamped, in pm/V", "methods_and_checks": ["DFT, for one domain at 0 K, from structures that the learned potential PET-MAD proposed. Each functional has its own relaxations. This quantity wasn't checked against measurements in GaN."], "members": [{"member": "n = 0 (Ga48N48)", "r²SCAN+rVV10": 1.96, "r²SCAN": 1.82, "PBEsol": 1.96, "LDA": 1.98, "HSE06": 1.92}, {"member": "n = 1 (Ga47MgN47O)", "r²SCAN+rVV10": 2.07, "r²SCAN": 1.93, "PBEsol": 2.07, "LDA": 2.1, "HSE06": 2.02}, {"member": "n = 2 (Ga46Mg2N46O2)", "r²SCAN+rVV10": 2.18, "r²SCAN": 2.03, "PBEsol": 2.19, "LDA": 2.21, "HSE06": 2.12}, {"member": "n = 4 (Ga44Mg4N44O4)", "r²SCAN+rVV10": 2.41, "r²SCAN": 2.25, "PBEsol": 2.43, "LDA": 2.45, "HSE06": 2.32}], "agreement": {"margin": 0.05, "all methods": {"on_each_member's_sign": {"agree": 4, "disagree": 0}, "on_each_pair's_order": {"agree": 6, "disagree": 0}}, "r²SCAN against r²SCAN+rVV10": {"on_each_member's_sign": {"agree": 4, "disagree": 0}, "on_each_pair's_order": {"agree": 6, "disagree": 0}, "mean_difference": -0.148, "mean_absolute_difference_as_percent_of_the_mean_size": 6.8, "mean_absolute_difference_in_changes_between_members_as_percent_of_their_mean_size": 4.8}, "PBEsol against r²SCAN+rVV10": {"on_each_member's_sign": {"agree": 4, "disagree": 0}, "on_each_pair's_order": {"agree": 6, "disagree": 0}, "mean_difference": 0.0075, "mean_absolute_difference_as_percent_of_the_mean_size": 0.3, "mean_absolute_difference_in_changes_between_members_as_percent_of_their_mean_size": 4.8}, "LDA against r²SCAN+rVV10": {"on_each_member's_sign": {"agree": 4, "disagree": 0}, "on_each_pair's_order": {"agree": 6, "disagree": 0}, "mean_difference": 0.03, "mean_absolute_difference_as_percent_of_the_mean_size": 1.4, "mean_absolute_difference_in_changes_between_members_as_percent_of_their_mean_size": 4.1}, "HSE06 against r²SCAN+rVV10": {"on_each_member's_sign": {"agree": 4, "disagree": 0}, "on_each_pair's_order": {"agree": 6, "disagree": 0}, "mean_difference": -0.06, "mean_absolute_difference_as_percent_of_the_mean_size": 2.8, "mean_absolute_difference_in_changes_between_members_as_percent_of_their_mean_size": 11.0}}}, {"quantity": "the wurtzite phase's thickness coupling kt², in %", "methods_and_checks": ["DFT, for one domain at 0 K, from structures that the learned potential PET-MAD proposed. Each functional has its own relaxations. This quantity wasn't checked against measurements in GaN."], "members": [{"member": "n = 0 (Ga48N48)", "r²SCAN+rVV10": 1.6, "r²SCAN": 1.4, "PBEsol": 1.5, "LDA": 1.7, "HSE06": 1.6}, {"member": "n = 1 (Ga47MgN47O)", "r²SCAN+rVV10": 1.8, "r²SCAN": 1.5, "PBEsol": 1.6, "LDA": 1.8, "HSE06": 1.7}, {"member": "n = 2 (Ga46Mg2N46O2)", "r²SCAN+rVV10": 1.9, "r²SCAN": 1.6, "PBEsol": 1.7, "LDA": 2.0, "HSE06": 1.8}, {"member": "n = 4 (Ga44Mg4N44O4)", "r²SCAN+rVV10": 2.2, "r²SCAN": 1.9, "PBEsol": 2.0, "LDA": 2.3, "HSE06": 2.1}], "agreement": {"margin": 0.15, "all methods": {"on_each_member's_sign": {"agree": 4, "disagree": 0}, "on_each_pair's_order": {"agree": 4, "disagree": 0, "too_close_to_tell": 2}}, "r²SCAN against r²SCAN+rVV10": {"on_each_member's_sign": {"agree": 4, "disagree": 0}, "on_each_pair's_order": {"agree": 4, "disagree": 0, "too_close_to_tell": 2}, "mean_difference": -0.275, "mean_absolute_difference_as_percent_of_the_mean_size": 14.7, "mean_absolute_difference_in_changes_between_members_as_percent_of_their_mean_size": 15.8}, "PBEsol against r²SCAN+rVV10": {"on_each_member's_sign": {"agree": 4, "disagree": 0}, "on_each_pair's_order": {"agree": 4, "disagree": 0, "too_close_to_tell": 2}, "mean_difference": -0.175, "mean_absolute_difference_as_percent_of_the_mean_size": 9.3, "mean_absolute_difference_in_changes_between_members_as_percent_of_their_mean_size": 15.8}, "LDA against r²SCAN+rVV10": {"on_each_member's_sign": {"agree": 4, "disagree": 0}, "on_each_pair's_order": {"agree": 4, "disagree": 0, "too_close_to_tell": 2}, "mean_difference": 0.075, "mean_absolute_difference_as_percent_of_the_mean_size": 4.0, "mean_absolute_difference_in_changes_between_members_as_percent_of_their_mean_size": 15.8}, "HSE06 against r²SCAN+rVV10": {"on_each_member's_sign": {"agree": 4, "disagree": 0}, "on_each_pair's_order": {"agree": 4, "disagree": 0, "too_close_to_tell": 2}, "mean_difference": -0.075, "mean_absolute_difference_as_percent_of_the_mean_size": 4.0, "mean_absolute_difference_in_changes_between_members_as_percent_of_their_mean_size": 15.8}}}, {"quantity": "the wurtzite phase's C33, in GPa", "methods_and_checks": ["DFT, for one domain at 0 K, from structures that the learned potential PET-MAD proposed. Each functional has its own relaxations. Against measurements, the stiffness of stress-free cells in r²SCAN+rVV10 had errors of −2 to +5% (5 values) in GaN."], "members": [{"member": "n = 0 (Ga48N48)", "r²SCAN+rVV10": 404.0, "r²SCAN": 399.0, "PBEsol": 382.0, "LDA": 409.0, "HSE06": 401.0}, {"member": "n = 1 (Ga47MgN47O)", "r²SCAN+rVV10": 394.0, "r²SCAN": 390.0, "PBEsol": 372.0, "LDA": 399.0, "HSE06": 392.0}, {"member": "n = 2 (Ga46Mg2N46O2)", "r²SCAN+rVV10": 384.0, "r²SCAN": 380.0, "PBEsol": 362.0, "LDA": 388.0, "HSE06": 382.0}, {"member": "n = 4 (Ga44Mg4N44O4)", "r²SCAN+rVV10": 368.0, "r²SCAN": 363.0, "PBEsol": 347.0, "LDA": 371.0, "HSE06": 366.0}], "agreement": {"margin": 1.5, "all methods": {"on_each_member's_sign": {"agree": 4, "disagree": 0}, "on_each_pair's_order": {"agree": 6, "disagree": 0}}, "r²SCAN against r²SCAN+rVV10": {"on_each_member's_sign": {"agree": 4, "disagree": 0}, "on_each_pair's_order": {"agree": 6, "disagree": 0}, "mean_difference": -4.5, "mean_absolute_difference_as_percent_of_the_mean_size": 1.2, "mean_absolute_difference_in_changes_between_members_as_percent_of_their_mean_size": 3.4}, "PBEsol against r²SCAN+rVV10": {"on_each_member's_sign": {"agree": 4, "disagree": 0}, "on_each_pair's_order": {"agree": 6, "disagree": 0}, "mean_difference": -21.8, "mean_absolute_difference_as_percent_of_the_mean_size": 5.6, "mean_absolute_difference_in_changes_between_members_as_percent_of_their_mean_size": 2.5}, "LDA against r²SCAN+rVV10": {"on_each_member's_sign": {"agree": 4, "disagree": 0}, "on_each_pair's_order": {"agree": 6, "disagree": 0}, "mean_difference": 4.25, "mean_absolute_difference_as_percent_of_the_mean_size": 1.1, "mean_absolute_difference_in_changes_between_members_as_percent_of_their_mean_size": 5.9}, "HSE06 against r²SCAN+rVV10": {"on_each_member's_sign": {"agree": 4, "disagree": 0}, "on_each_pair's_order": {"agree": 6, "disagree": 0}, "mean_difference": -2.25, "mean_absolute_difference_as_percent_of_the_mean_size": 0.6, "mean_absolute_difference_in_changes_between_members_as_percent_of_their_mean_size": 2.5}}}]}